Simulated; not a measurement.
{"formula": "BaO2", "space_group": "I4/mmm", "property": "relaxed structure and ground state", "method": {"name": "RPBE", "program": "dft", "in_general": "The crystal is relaxed with density functional theory in a plane-wave PAW code, using RPBE, a GGA functional, with spin. DFT starts from a learned potential's guess (PET-MAD or PET-OMat) where that lies near the starting structure, and from the starting structure too where the guess goes far. A few collinear magnetic orders are tried wherever a moment survives, and the relaxation keeps the starting symmetry unless such an order lowers it. All this is at 0 K, for perfectly ordered crystals, without zero-point energy, spin–orbit coupling, a Hubbard U or long-range dispersion forces."}, "structure": {"cell": {"a": 3.877, "c": 7.133}, "sites": [["Ba", "2a", 0, 0, 0], ["O", "4e", 0, 0, 0.3943]], "relaxed_in": "RPBE", "starting_structure": "a measured one from the Crystallography Open Database", "before_relaxation": {"space_group": "I4/mmm", "cell": {"a": 3.811, "c": 6.822}, "sites": [["Ba", "2a", 0, 0, 0], ["O", "4e", 0, 0, 0.391]]}}, "values": {"volume_Å3_per_atom": 17.87, "density_g_per_cm3": 5.25, "formation_energy_eV_per_atom": -1.71, "band_gap_eV": 2.53, "least_direct_gap_eV": 2.53, "magnetic_order": "none"}, "measured": ["Measured at an unlisted temperature: a = 3.811 Å and c = 6.822 Å (Wong-Ng and Roth, Physica C Superconductivity, 1994; COD 9013413). The relaxed volume is 8.2% larger. In the measured cell, the relaxed fractional coordinates put every atom within 0.03 Å of its measured place."], "notes_on_the_results": {"notes": ["Relaxed BaO₂: space group I4/mmm, 3 atoms in the primitive cell, 17.87 Å³ per atom, 5.25 g/cm³", "Neighbours: Ba has 10 O (2 at 2.81 and 8 at 2.84 Å). O has 1 O at 1.51 Å and 5 Ba (1 at 2.81 and 4 at 2.84 Å). The shortest Ba–Ba distance is 3.88 Å.", "Formation energy: −1.710 eV per atom, from bcc Ba (space group Im-3m) and O₂ molecules.", "Magnetism: no moments survive from a start with parallel spins.", "Band gap (RPBE): 2.53 eV, direct, at the zone-boundary point k = (0, 0, 1). Here k is in the reciprocal axes of the conventional cell."]}, "run_times": {"this_calculation": ["The learned potential PET-MAD, first guess at the structure, which DFT may not use (3 atoms): 10 s on 4 vCPUs (AMD EPYC).", "RPBE single point, 2 runs (3 atoms): 2 s (200 k-points, spin-polarised) and 2 s (800 k-points) on 4 vCPUs (Intel Xeon).", "RPBE relaxation (3 atoms, 200 k-points, 7 steps): 5 s on 4 vCPUs (Intel Xeon).", "RPBE single point with band energies, 2 runs (3 atoms, 200 k-points): 1 s (bands at 3 k-points) and 2 s (bands at 112 k-points) on 4 vCPUs (Intel Xeon).", "Together these used 88 vCPU-seconds."]}}